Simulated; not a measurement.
{"formula": "PaF5", "space_group": "I4/m", "property": "band gap", "method": {"name": "HSE06, without phonons or spin–orbit coupling, but for the values that name the coupling", "program": "dft", "known_error": "In our three tests on gaps that end in an empty f level, HSE06 without spin–orbit coupling lay 0 to 1.1 eV above the measured optical gap."}, "notes": ["The change that spin–orbit coupling makes to the gap is from HSE06 made self-consistent with it.", "Coordinates of k are in the reciprocal axes of the conventional cell.", "The remaining notes are on the crystal's structure and ground state.", "Few compounds of Pa have been made, so a missing competing phase is likelier than usual."], "caution": "The crystal's structure or ground state is in some doubt; see the notes after the results.", "structure": {"cell": {"a": 6.327, "c": 4.507}, "sites": [["Pa", "2a", 0, 0, 0], ["F", "2b", 0, 0, 0.5], ["F", "8h", 0.1189, 0.3008, 0]], "relaxed_in": "r²SCAN+rVV10", "starting_structure": "a calculated one, made by putting other elements into a structure from the Materials Project or the Crystallography Open Database and relaxing it with the learned potential PET-OMat"}, "values": {"band_gap_eV": 6.57, "gap_type": "indirect", "valence_top_at": "zone-boundary point k = (0.5, 0.5, 0)", "conduction_bottom_at": "zone-boundary point k = (1, 0, 0)", "least_direct_gap_eV": 6.61, "least_direct_gap_at": "zone-boundary point k = (0.5, 0.5, 0)", "band_gap_with_spin_orbit_eV": 6.17, "least_direct_gap_with_spin_orbit_eV": 6.23}, "ground_state": {"method": "r²SCAN+rVV10", "program": "dft", "energy_above_hull_meV_per_atom": 63, "band_gap_eV": 4.68, "band_gap_with_spin_orbit_eV": 4.3, "magnetic_order": "none"}, "notes_on_the_results": {"notes": ["The remaining notes are on the crystal's structure and ground state.", "The crystal lies 63 meV per atom above another structure of this formula, one from our own calculations in space group I-42d."]}, "run_times": {"this_property": ["HSE06 single point with band energies, 2 runs (6 atoms): 11 s (4×4×4 k-mesh, bands at 1 k-point) and 11 s (45 k-points, bands at 3 k-points) on 16 vCPUs.", "HSE06+SOC single point with band energies (6 atoms, 45 k-points, bands at 3 k-points): 50 s on 16 vCPUs (AMD EPYC).", "Together these used 19 vCPU-minutes."]}}